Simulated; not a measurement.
{"material": "amorphous Ge₄₄Se₂₈Te₂₈", "family": "infrared chalcogenide glasses", "design": {"base": "Ge", "second": "Te", "second_percent": 28, "third": "Se", "third_percent": 28, "fourth": null, "fourth_percent": 0}, "nominal_atomic_percent": {"Ge": 44.0, "Se": 28.0, "Te": 28.0}, "method": "One cell of this glass, which learned potentials quenched from the melt and DFT then relaxed. One cell's values scatter about the glass's. The melts were cooled under a load, which was chosen to bring six trial glasses near their measured densities. So fast a quench leaves more disorder than a real glass has, and the composition may really crystallise or unmix. VASP then calculated the cells in r²SCAN+rVV10 at one k-point, without spin. A cell counts as relaxed if no force is over 0.15 eV/Å. A learned potential proposes how the ions follow a strain or a field, and directions in which it slides are pinned. That can leave one cell's modulus a fifth too high. The moduli are Voigt's averages, an upper bound. Neighbours are counted within 0.4 Å of the sum of their covalent radii but not across four-membered rings, and their means are over the atoms. The mean bond length averages each kind of bond's median. The formation energy is from the elements' crystals and molecules, whose runs had their own cutoff and k-meshes, with no correction. The electrons' responses are plain r²SCAN's. The spectrum is of independent electrons on a finer mesh, with the empty bands raised by HSE06's shift. Tauc's line is fitted where α is 100,000 to 400,000 per cm. The index is at 1550 nm, from that spectrum alone. The index leaves out the defects' absorption, below the Tauc gap or under 0.25 eV in r²SCAN. A nearly gapless cell's index can be a fifth from the others'.", "check_against_measurements": {"summary": "Against measurements on chalcogenide films and glasses, this method's mean error, and its root-mean-square error in a change, were: density 3% low and 4% (32 cases, and 1 with no value); Young's modulus 14% low and 20% (32 cases); index 7% high and 11% (18 cases); dielectric constant κ 4% high and 24% (8 cases, and 2 with no value); Tauc gap 22% low and 29% (27 cases). Over amorphous materials of all sorts, they were 1% high and 2% for 50 bond lengths, and 1% high and 13% for 53 coordination numbers. Between like materials the Tauc gap did no better than predicting no change. There were too few cases to judge dielectric constant κ. No formation energy or thermal conductivity was compared.", "properties": {"density": {"bar": "met", "least_change_taken_as_resolved": "10%"}, "Young's modulus": {"bar": "missed, with an error in a change of 20%, against a bar of 13% and 44% for predicting no change", "least_change_taken_as_resolved": "22%"}, "refractive index": {"bar": "missed, with an error in a change of 11%, against a bar of 3.5% and 22% for predicting no change", "least_change_taken_as_resolved": "13%"}, "mean bond length": {"bar": "missed, with an error in a change of 2.7% among films, against a bar of 2% and 22% for predicting no change", "least_change_taken_as_resolved": "4%"}, "mean coordination number": {"bar": "missed, with an error in a change of 13% (15% among films), against a bar of 10% and 69% for predicting no change", "least_change_taken_as_resolved": "17%"}}, "failed": {"Tauc gap, between like materials": "an error in a change of 29%, against a bar of 9% and 24% for predicting no change"}}, "atoms_in_the_cell": {"Ge": 44, "Se": 28, "Te": 28}, "density_g_per_cm3": 5.043, "youngs_modulus_gpa": 27.235, "mean_coordination": 2.9, "mean_bond_length_angstrom": 2.588, "formation_energy_ev_per_atom": -0.043, "static_dielectric_constant": 23.637, "refractive_index": 3.834, "tauc_gap_ev": 0.653, "bulk_modulus_gpa": 19.669, "shear_modulus_gpa": 10.729, "electronic_dielectric_constant": 12.714, "hse06_gap_between_levels_at_gamma_ev": 0.834, "failures": [], "structure_from_the_learned_potential": {"cubic_cell_side_angstrom": 14.313, "positions_angstrom": {"Ge": [[0.782, 4.821, 13.294], [6.437, 13.993, 14.115], [6.03, 2.158, 8.131], [0.909, 14.156, 9.102], [10.93, 14.073, 5.088], [11.904, 9.451, 8.683], [4.139, 6.976, 5.765], [10.49, 9.698, 12.087], [9.346, 2.556, 12.944], [3.224, 7.998, 11.705], [10.669, 7.692, 5.627], [7.222, 13.754, 5.731], [14.289, 2.327, 12.664], [0.44, 1.187, 1.475], [4.885, 7.581, 1.977], [0.867, 3.124, 8.589], [12.687, 0.797, 11.122], [3.763, 1.431, 9.093], [0.147, 2.757, 4.962], [11.472, 5.936, 12.716], [9.159, 7.277, 9.877], [7.885, 4.831, 9.792], [4.024, 2.74, 13.62], [0.622, 7.03, 6.777], [11.291, 11.592, 14.048], [12.556, 11.913, 8.724], [7.332, 3.334, 11.721], [10.997, 11.884, 3.556], [5.808, 5.236, 6.587], [13.824, 10.117, 1.894], [8.24, 5.101, 6.166], [6.216, 9.775, 13.419], [9.227, 4.551, 3.854], [2.406, 6.674, 9.641], [8.75, 11.409, 0.137], [13.589, 13.358, 1.887], [7.078, 3.494, 1.123], [4.032, 10.529, 14.283], [2.369, 10.908, 9.052], [1.16, 6.865, 3.054], [6.048, 11.831, 2.604], [12.802, 6.902, 10.983], [1.058, 8.182, 0.818], [5.422, 10.423, 5.82]], "Se": [[8.787, 0.968, 4.871], [0.15, 11.866, 0.28], [9.688, 9.941, 9.723], [2.004, 1.329, 7.281], [0.787, 8.344, 8.726], [11.474, 9.804, 6.123], [12.948, 2.288, 0.419], [8.796, 7.3, 7.068], [8.0, 13.097, 1.787], [13.541, 11.933, 3.828], [9.556, 7.321, 12.602], [5.585, 5.127, 9.019], [9.308, 2.648, 1.008], [11.226, 13.54, 1.576], [7.23, 11.76, 12.528], [0.437, 5.521, 10.865], [2.464, 2.965, 10.432], [4.342, 12.774, 0.756], [11.131, 3.744, 11.882], [5.36, 1.788, 1.289], [13.215, 12.732, 10.892], [7.7, 9.32, 0.894], [6.917, 4.912, 2.971], [3.155, 9.477, 1.961], [1.741, 2.169, 3.147], [11.493, 9.723, 1.313], [11.416, 6.453, 9.123], [6.37, 13.973, 7.906]], "Te": [[8.891, 3.244, 7.928], [3.554, 12.14, 5.195], [5.862, 8.111, 11.489], [9.957, 7.115, 3.272], [12.061, 1.845, 4.014], [6.085, 8.32, 4.388], [1.015, 8.708, 4.884], [8.42, 14.273, 10.031], [5.567, 1.403, 11.744], [10.178, 0.17, 12.225], [13.136, 6.114, 0.382], [0.507, 12.167, 7.297], [2.377, 10.417, 12.33], [5.163, 2.855, 5.748], [2.939, 6.466, 13.862], [3.354, 13.295, 10.171], [12.578, 1.7, 8.574], [3.481, 5.635, 3.364], [12.567, 5.774, 6.299], [5.152, 14.032, 4.053], [4.628, 9.53, 8.09], [6.483, 5.056, 13.474], [1.928, 0.71, 13.638], [2.065, 4.885, 6.819], [13.445, 5.144, 3.688], [13.144, 9.334, 11.647], [7.881, 11.275, 5.527], [10.791, 13.801, 7.843]]}}, "structure_relaxed_by_dft": {"cubic_cell_side_angstrom": 14.353, "positions_angstrom": {"Ge": [[0.815, 4.743, 13.333], [6.502, 14.076, 14.17], [6.014, 2.045, 7.895], [1.037, 14.289, 9.257], [11.02, 14.053, 5.038], [12.026, 9.391, 8.723], [4.126, 7.104, 5.71], [10.613, 9.693, 12.172], [9.281, 2.569, 13.007], [3.256, 8.077, 11.663], [10.694, 7.701, 5.685], [7.275, 13.831, 5.578], [14.2, 2.316, 12.594], [0.421, 1.19, 1.421], [4.884, 7.664, 1.893], [0.893, 3.125, 8.511], [12.633, 0.662, 11.106], [3.917, 1.524, 9.287], [0.354, 2.723, 4.989], [11.52, 5.919, 12.754], [9.118, 7.418, 9.94], [7.81, 4.909, 9.879], [3.813, 2.805, 13.885], [0.613, 7.09, 6.756], [11.317, 11.651, 14.088], [12.761, 11.827, 8.688], [7.236, 3.39, 11.817], [11.027, 11.904, 3.494], [5.743, 5.344, 6.615], [13.863, 10.122, 1.937], [8.168, 5.122, 6.202], [6.234, 9.795, 13.45], [9.295, 4.594, 3.933], [2.402, 6.683, 9.633], [8.785, 11.447, 0.172], [13.682, 13.388, 1.935], [7.062, 3.515, 1.195], [4.048, 10.572, 14.276], [2.513, 10.947, 9.078], [1.121, 6.869, 3.0], [6.042, 11.823, 2.571], [12.821, 6.816, 10.958], [1.009, 8.199, 0.702], [5.535, 10.439, 5.812]], "Se": [[8.911, 1.017, 4.91], [0.223, 11.878, 0.343], [9.832, 10.033, 9.804], [2.244, 1.326, 7.363], [0.796, 8.401, 8.721], [11.535, 9.8, 6.195], [12.927, 2.215, 0.359], [8.781, 7.323, 7.1], [8.022, 13.131, 1.813], [13.571, 12.004, 3.903], [9.609, 7.322, 12.679], [5.502, 5.199, 9.04], [9.232, 2.543, 1.042], [11.309, 13.624, 1.62], [7.266, 11.764, 12.568], [0.456, 5.483, 10.861], [2.512, 3.087, 10.415], [4.397, 12.817, 0.711], [11.154, 3.706, 11.997], [5.367, 1.788, 1.372], [13.214, 12.642, 10.908], [7.705, 9.372, 0.921], [6.953, 4.921, 3.07], [3.145, 9.535, 1.924], [1.804, 2.243, 2.991], [11.523, 9.755, 1.311], [11.324, 6.385, 9.15], [6.351, 14.007, 7.752]], "Te": [[8.57, 3.075, 8.041], [3.631, 12.163, 5.329], [5.925, 8.094, 11.519], [9.99, 7.171, 3.319], [12.16, 1.944, 4.289], [6.148, 8.356, 4.326], [0.812, 8.74, 4.778], [8.304, 0.08, 10.125], [5.349, 1.571, 11.962], [10.066, 0.165, 12.242], [13.208, 6.066, 0.349], [0.689, 12.332, 7.372], [2.422, 10.538, 12.29], [5.09, 2.938, 5.668], [2.944, 6.515, 13.802], [3.516, 13.391, 10.244], [12.333, 1.477, 8.55], [3.511, 5.734, 3.321], [12.579, 5.773, 6.381], [5.128, 14.04, 3.981], [4.775, 9.645, 8.157], [6.551, 5.152, 13.631], [1.898, 0.7, 13.617], [2.13, 4.966, 6.799], [13.549, 5.067, 3.818], [13.244, 9.21, 11.736], [7.988, 11.354, 5.464], [10.844, 13.547, 7.804]]}}, "run_times": ["melt and quench on a learned NEP in LAMMPS, and an anneal on PET-MAD-S 1.6, 6 runs (100 atoms): 784 to 940 s each on 4 vCPUs (Intel Xeon).", "r²SCAN+rVV10 relaxation in VASP, 6 runs (100 atoms): 382 to 1,111 s each on 16 vCPUs (AMD EPYC, Intel Xeon).", "r²SCAN response to a field in VASP, 3 runs (100 atoms): 2,165 to 3,390 s each on 16 vCPUs (AMD EPYC).", "r²SCAN+rVV10 force constants in VASP, 3 runs (100 atoms): 439 to 622 s each on 16 vCPUs (AMD EPYC, Intel Xeon).", "r²SCAN+rVV10 elastic constants in VASP, 6 runs (100 atoms): 627 to 1,160 s each on 16 vCPUs (AMD EPYC, Intel Xeon).", "HSE06 levels in VASP, 4 runs (100 atoms): 150 to 228 s each on 16 vCPUs (AMD EPYC).", "r²SCAN optical spectrum in VASP, 4 runs (100 atoms): 465 to 1,171 s each on 16 vCPUs (AMD EPYC).", "r²SCAN response to a field in VASP, with no result: 66 s on 16 vCPUs (Intel Xeon)."]}